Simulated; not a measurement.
{"formula": "Pd5ZnIn4", "space_group": "P4/mmm", "property": "orbital make-up of the electronic states", "method": {"name": "r²SCAN, with Löwdin's projections of the states", "program": "our DFT code", "known_error": "In our tests on 61 crystals, our DFT code and VASP agreed within 0.05 eV on a centre and 1 point on a share nine times in ten, but another choice of orbitals often changes a share by 10 to 60% of itself, and typically moves a centre by 0.1 eV, or by 0.3 for an early metal's d and 0.7 for a metal's p."}, "notes": ["Our DFT code projects the states on free atoms' orbitals, made orthogonal by Löwdin's method, and our own script averages over energy, so counts and shares are approximate.", "A shell's centre is the mean energy of the middle 80% of its filled states, over all its element's atoms, and its marks are the means around their 10% and 90% points. Its count includes its share of the bonds, so a formally empty shell has one too.", "In our tests against measurement (in arXiv:1505.05245 and arXiv:2007.11150), r²SCAN put the d states of Zn and Cd 1.6 to 3.2 eV too high.", "Energies are from the Fermi level, and states are counted down to −12 eV, or −17 for Zn 3d, In 5s and In 5p. A shell may have gaps between its marks, so its centre is a mean and needn't be a level. Weight in a distant band can pull a mark far out, and the centre too.", "Densities of states are of both spins, and are converged to about 5%, except beside narrow peaks and in dips. Those at the Fermi level are averaged over about 0.1 eV, so beside a steep edge they take in its tail.", "The rest of the states lies in shells that aren't named, such as most elements' outer s, or in no orbital, as between the atoms. Most metals' empty p shells aren't projected on, so their neighbours' counts and shares take in part of that weight.", "These states are calculated without spin–orbit coupling, which would split In 5p."], "values": {"filled_shells": {"Pd 4d": {"electrons_per_atom": 9.4, "centre_eV": -3.32, "lower_mark_eV": -5.0, "upper_mark_eV": -1.9}, "Zn 3d": {"electrons_per_atom": 10.0, "centre_eV": -7.45, "lower_mark_eV": -7.7, "upper_mark_eV": -6.8}, "In 5s": {"electrons_per_atom": 1.0, "centre_eV": -6.82, "lower_mark_eV": -9.1, "upper_mark_eV": -2.4}, "In 5p": {"electrons_per_atom": 2.1, "centre_eV": -3.94, "lower_mark_eV": -7.7, "upper_mark_eV": -0.6}}, "states_at_the_fermi_level_per_eV_per_atom": 0.33, "mean_states_per_eV_per_atom_in_ranges_from_the_fermi_level": {"−1.5 to 0 eV": 0.38, "−0.3 to 0 eV": 0.36, "0 to 0.3 eV": 0.31, "0 to 1.5 eV": 0.26}, "shares_at_the_fermi_level_percent": {"In 5p": 38, "Pd 4d": 33, "In 5s": 10, "the rest": 19}, "states_at_the_fermi_level_per_eV_per_atom_of_its_element": {"Pd 4d": 0.22, "Zn 3d": 0.009, "In 5s": 0.082, "In 5p": 0.32}}, "structure": {"cell": {"a": 3.199, "c": 16.347}, "sites": [["Pd", "1a", 0, 0, 0], ["Pd", "2g", 0, 0, 0.2072], ["Pd", "2g", 0, 0, 0.4119], ["Zn", "1d", 0.5, 0.5, 0.5], ["In", "2h", 0.5, 0.5, 0.1035], ["In", "2h", 0.5, 0.5, 0.3103]], "relaxed_in": "r²SCAN", "starting_structure": "a calculated one from the Alexandria database"}, "ground_state": {"method": "r²SCAN", "program": "our DFT code", "energy_above_hull_meV_per_atom": 21, "magnetic_order": "none"}, "notes_on_the_results": {"notes": ["Within 1.5 eV of the Fermi level the density of states, per eV and atom and averaged over about 0.1 eV, is highest (0.49) at −1.00 eV. It stays above half of that from −1.48 to +1.13 eV. Within 1.5 eV of the Fermi level it is lowest (0.19) at +1.45 eV."]}, "run_times": {"this_property": ["Our DFT code, r²SCAN single point with density of states (10 atoms, 363 k-points, 1,764-point k-mesh for the density of states): 16 s on 16 vCPUs (AMD EPYC)."]}}